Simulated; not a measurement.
{"formula": "KBaBP2O8", "space_group": "Cc", "property": "relaxed structure and formation energy", "method": {"name": "r²SCAN", "program": "dft", "known_error": "On oxides and halides in our tests, it missed measured formation enthalpies by 0.07 eV per atom and volumes by 1% on average. Its competing phases and elements may have used any of our builds. Put on one zero, their energies agreed within 0.13 meV per atom in nine of ten, but about one magnetic run in fifty ended in another state."}, "notes": ["The hull is built from a list of measured and predicted phases of these elements, in the same method. Most of those were relaxed by a learned potential and then loosely by DFT, which in a few left the potential's cell as it was.", "A label such as P1 counts that element's sites, in the structure's order.", "Our list of phases has no other structure of this formula, so none was compared.", "The relaxed crystal is itself among the listed phases, one from the Materials Project.", "The gap in r²SCAN is typically 20 to 30% too narrow, by our tests."], "values": {"formation_energy_eV_per_atom": -2.747, "energy_above_hull_meV_per_atom": 0, "cohesive_energy_eV_per_atom": 5.71, "band_gap_eV": 6.09, "gap_is_direct": false, "least_direct_gap_eV": 6.13, "density_g_per_cm3": 3.35, "volume_Å3_per_atom": 14.37, "magnetic_order": "none", "dimensions_of_bonding": 3, "is_polar": true, "nearest_neighbours_Å": {"B–O": 1.45, "P–O": 1.51, "Ba–O": 2.63, "K–O": 2.73}, "neighbours": {"K": "9 O at 2.73 to 3.28 Å [1 more O at 3.48 Å]", "Ba": "8 O at 2.63 to 3.00 Å [1 more O at 3.34 Å]", "B": "4 O (2 at 1.45 and 2 at 1.46 Å)", "P1 and P2": "4 O at 1.51 to 1.58 Å", "O1": "1 B at 1.46 Å, 1 P at 1.58 Å (B–O–P 131°) and 1 K at 2.82 Å", "O2 and O3": "1 P at 1.51 Å, 2 K at 2.73 to 3.20 Å and 1 Ba at 2.63 to 2.83 Å", "O4": "1 B at 1.45 Å, 1 P at 1.57 Å (B–O–P 130°) and 2 K at 2.95 and 3.28 Å", "O5 and O7": "1 P at 1.52 Å, 2 Ba at 2.70 to 2.96 Å and 1 K at 2.78 to 3.06 Å", "O6 and O8": "1 B at 1.45 to 1.46 Å, 1 P at 1.57 to 1.58 Å (B–O–P 133°) and 1 Ba at 2.85 to 3.00 Å"}, "shortest_distances_of_other_pairs_Å": {"K–B": 3.53, "K–P": 3.54}, "lowest_mixture_of_other_formulas": [{"formula": "BaBPO5", "space_group": "P3_121", "share_of_atoms": 0.615, "formation_energy_eV_per_atom": -2.907, "structure_is_from": "the Materials Project"}, {"formula": "KPO3", "space_group": "P2_1/c", "share_of_atoms": 0.385, "formation_energy_eV_per_atom": -2.45, "structure_is_from": "the Materials Project"}], "energy_above_that_mixture_meV_per_atom": -16}, "measured": ["Measured on KBaBP2O8 (I-42d): density 3.378 g/cm³ (single crystal, 298 K, X-ray density, single-crystal X-ray diffraction)."], "structure": {"cell": {"a": 10.176, "b": 10.166, "c": 8.723, "beta": 124.07}, "sites": [["K", "4a", 0, 0.0733, 0], ["Ba", "4a", 0.1139, 0.3105, 0.4979], ["B", "4a", 0.4274, 0.1347, 0.2452], ["P", "4a", 0.2492, 0.3273, 0.9907], ["P", "4a", 0.3549, 0.0711, 0.4993], ["O", "4a", 0.0708, 0.2856, 0.8494], ["O", "4a", 0.1784, 0.0617, 0.4087], ["O", "4a", 0.2659, 0.4653, 0.0623], ["O", "4a", 0.2946, 0.2252, 0.1486], ["O", "4a", 0.3382, 0.3037, 0.9003], ["O", "4a", 0.4003, 0.0469, 0.3561], ["O", "4a", 0.4237, 0.1979, 0.6072], ["O", "4a", 0.4491, 0.0511, 0.1248]], "relaxed_in": "r²SCAN", "before_relaxation": {"source": "a calculated one from the Materials Project", "space_group": "Cc", "cell": {"a": 10.301, "b": 10.293, "c": 8.881, "beta": 124.81}, "sites": [["K", "4a", 0, 0.0692, 0], ["Ba", "4a", 0.1148, 0.3164, 0.5007], ["B", "4a", 0.4299, 0.1276, 0.2502], ["P", "4a", 0.2536, 0.3247, 0.9988], ["P", "4a", 0.3544, 0.0758, 0.5014], ["O", "4a", 0.0719, 0.291, 0.8553], ["O", "4a", 0.1783, 0.0622, 0.4108], ["O", "4a", 0.2786, 0.458, 0.0847], ["O", "4a", 0.2944, 0.214, 0.1434], ["O", "4a", 0.3401, 0.3057, 0.9057], ["O", "4a", 0.3998, 0.0442, 0.3613], ["O", "4a", 0.4184, 0.2063, 0.5993], ["O", "4a", 0.4575, 0.0391, 0.1402]]}}, "notes_on_the_results": {"notes": ["DFT reaches this structure both by itself and after a learned potential has taken the relaxation's first steps. No distortion of lower symmetry was looked for, except any that an order of spins or orbitals brings, so the crystal may be unstable against one.", "Through its 8 O, Ba shares edges with 2 Ba and 2 P, and corners with 2 B and 4 P. Through its 4 O, B shares corners with 2 Ba and 4 P. Through its 4 O, P1 shares corners with 3 Ba and 2 B. Through its 4 O, P2 shares edges with 2 Ba, and corners with 1 Ba and 2 B. That count leaves out K.", "The formation energy is relative to bcc K, bcc Ba, α-rhombohedral B, black P (measured enthalpies usually start from red P or else from white P, which lies higher) and O₂ molecules.", "No moments survive from a start with parallel spins.", "The band gap is indirect, from the zone-boundary point k = (0.5, 0.5, −0.5) to Γ. The least direct gap lies at Γ. Here k is in the reciprocal axes of the conventional cell."]}, "run_times": {"relaxation_and_ground_state": ["The learned potential PET-MAD, first guess at the structure, which DFT may not use (26 atoms): 17 s on 4 vCPUs (Intel Xeon).", "r²SCAN single point, 3 runs (26 atoms): from 27 s (32 k-points, spin-polarised) to 53 s (120 k-points) on 4 vCPUs (Intel Xeon 6975P-C), summing to 2.1 min.", "r²SCAN relaxation, 2 runs (26 atoms, 6 steps): 14 s (16 k-points) and 32 s (32 k-points) on 4 vCPUs.", "r²SCAN single point with band energies, 2 runs (26 atoms, 32 k-points): 24 s (bands at 21 k-points) and 42 s (bands at 45 k-points) on 4 vCPUs.", "Together these used 17 vCPU-minutes."]}}